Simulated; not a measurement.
{"formula": "C10H8Cu3I3N2S", "space_group": "P-1", "property": "Bader charges", "method": {"name": "r²SCAN+rVV10, with Bader's analysis of the density", "program": "our DFT code", "known_error": "In our tests on over 100 crystals, our DFT code's and VASP's mean charges of an element differed by 0.01 e in the median, and by about 0.3 e at most, in perchlorates, where our DFT code's match a calculation with all the electrons."}, "notes": ["Sites are numbered by element in the order of the structure's list, and are given only where an element's atoms differ by 0.05 e or more.", "A Bader charge is not an oxidation state: in a salt it's usually smaller, and in an alloy it also counts how the atoms share the space.", "Our own script averages the atoms' charges, and gives any maximum of the density on a bond between two like atoms of a non-metal or metalloid to those atoms.", "The values leave out spin–orbit coupling.", "The remaining notes are on the crystal's structure and ground state.", "r²SCAN binds monovalent Cu in halides too weakly against divalent Cu and the metal, by 0.3 to 0.5 eV for each Cu atom in our tests against measurement. So it makes the real CuCl, CuBr and CuI unstable, and halides with less Cu too stable.", "r²SCAN+rVV10 puts Cu's and Ag's filled d levels too high, so such a compound's gap is typically 0.6 to 1.1 eV too narrow, and can close."], "structure": {"cell": {"a": 9.6, "b": 9.935, "c": 10.126, "alpha": 61.63, "beta": 62.34, "gamma": 80.67}, "sites": [["N", "2i", 0.0528, 0.3207, 0.361], ["N", "2i", 0.3321, 0.7359, 0.0604], ["H", "2i", 0.0383, 0.3561, 0.1495], ["H", "2i", 0.0844, 0.3059, 0.5559], ["H", "2i", 0.1505, 0.8593, 0.0127], ["H", "2i", 0.2014, 0.6046, 0.9637], ["H", "2i", 0.2487, 0.5505, 0.389], ["H", "2i", 0.2903, 0.1442, 0.1123], ["H", "2i", 0.3218, 0.1006, 0.7988], ["H", "2i", 0.4779, 0.3736, 0.8975], ["Cu", "2i", 0.0841, 0.8786, 0.4903], ["Cu", "2i", 0.3226, 0.9506, 0.5163], ["Cu", "2i", 0.4663, 0.6448, 0.4691], ["C", "2i", 0.0853, 0.4039, 0.1984], ["C", "2i", 0.1109, 0.3755, 0.4249], ["C", "2i", 0.1755, 0.5422, 0.0951], ["C", "2i", 0.2031, 0.5123, 0.3315], ["C", "2i", 0.2347, 0.5957, 0.1646], ["C", "2i", 0.2745, 0.8671, 0.9798], ["C", "2i", 0.3705, 0.9983, 0.8628], ["C", "2i", 0.413, 0.1381, 0.088], ["C", "2i", 0.4671, 0.0028, 0.1809], ["C", "2i", 0.4858, 0.7343, 0.0305], ["S", "2i", 0.3396, 0.8432, 0.3477], ["I", "2i", 0.04, 0.9639, 0.7253], ["I", "2i", 0.2654, 0.416, 0.7247], ["I", "2i", 0.4762, 0.2244, 0.3704]], "relaxed_in": "r²SCAN+rVV10", "starting_structure": "a measured one from the Crystallography Open Database"}, "values": {"mean_charges_e": {"N": -1.35, "H": 0.11, "Cu": 0.45, "C": 0.22, "S": -0.29, "I": -0.48}, "charges_of_unlike_sites_e": {"N1": -1.32, "N2": -1.38, "Cu1": 0.51, "Cu2": 0.44, "Cu3": 0.41, "C1": 0.54, "C2": 0.55, "C3": 0.0, "C4": 0.01, "C5": 0.31, "C6": 0.42, "C7": 0.05, "C8": 0.05, "C9": -0.17, "C10": 0.42, "I1": -0.44, "I2": -0.5, "I3": -0.49}, "mean_basin_volumes_Å3": {"N": 12.2, "H": 6.2, "Cu": 14.7, "C": 10.0, "S": 21.6, "I": 44.4}}, "ground_state": {"method": "r²SCAN+rVV10", "program": "our DFT code", "energy_above_hull_meV_per_atom": 230, "magnetic_order": "none"}, "run_times": {"this_property": ["Our DFT code, r²SCAN+rVV10 single point with Bader charges (54 atoms, 4×4×4 k-mesh): 74 s on 16 vCPUs (AMD EPYC)."]}}